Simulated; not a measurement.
{"material": "amorphous SiO₂/largely crystalline HfO₂ with an oxide layer of 75% Ba and 25% Ge", "family": "dipole layers between amorphous silica and largely crystalline hafnia", "design": {"dopant": "Ba", "codopant": "Ge", "share": 25}, "added_cations_1e14_per_cm2": {"Ba": 5.44, "Ge": 1.81}, "method": "Learned potentials made this structure. NEP89 quenched the two films, and PET-MAD relaxed them, and then, with every mass set to 25 u, melted the middle of the stack at 5000 K, held it at 3200 K for 4.5 ps, cooled it to 1400 K in 9 ps and then to 100 K, and relaxed it. r²SCAN at 500 eV (PAW, Γ point, dipole correction) then relaxed it for up to 12 steps, towards 0.12 eV/Å. Atoms tagged 0 stayed where the potentials put them, and those tagged 2 moved as one body. The undoped stacks' and crystalline oxides' values were calculated beforehand in the DFT code, with the same PAW files. A threshold shift is the vacuum step of a blank, which is the same stack with a layer of HfO₂, less this stack's.", "check_against_measurements": "This method missed its check: for six elements, differences between mean shifts were 0.32 V off, where 0.25 was allowed and predicting no change gives 0.44. That supports a large change's direction, and not its size. The other quantities are unchecked. No measured shift was compared for Ba. No measured shift was compared for Ge.", "limits": "There is no silicon channel, gate metal or fixed charge, and the layer was put at the interface by hand. The potentials have no explicit long-range electrostatics. PET-MAD's energies favour large dipoles more than r²SCAN's do, so it probably exaggerates differences between layers. The slab's free faces can set its gap. The melt's height is fixed by an assumed volume for each oxide, which the added thickness mostly repeats.", "note": "This is one small glass. Its step scatters from glass to glass by 0.6 to 1.2 V, depending on the layer, so only the mean of many is a prediction. A state's shares are as the DFT code divides it among the atoms, and another division would give other shares.", "zero_of_the_shifts": "The blank only adds HfO₂ to HfO₂, which should shift nothing, yet its vacuum step lies 0.26 ± 0.05 V from that of the stack with no layer, for an unknown cause. So the zero of these shifts is unsure by about that much, and those from the blank were mostly more negative than the measured ones.", "threshold_shift_of_all_cells_V": {"mean": -1.152, "standard_error": 0.093, "cells": 126, "mean_from_the_stack_with_no_layer": -0.889}, "r2SCAN": {"vacuum_step_hafnia_less_silica_eV": -1.311, "slab_gap_eV": 4.1, "highest_filled_state_shares": {"O": 0.95, "Si": 0.0, "Hf": 0.02, "Ge": 0.02, "Ba": 0.01}, "lowest_empty_state_shares": {"O": 0.39, "Si": 0.0, "Hf": 0.61, "Ge": 0.0, "Ba": 0.0}, "threshold_shift_V": -0.297, "largest_force_left_eV_per_angstrom": 0.056, "dopants": {"Ba": {"effective_coordination_number": 5.9, "oxygen_bond_angstrom": 2.726, "share_of_its_oxygens_on_Si": 0.5, "share_of_its_oxygens_on_Hf": 0.42}, "Ge": {"effective_coordination_number": 3.79, "oxygen_bond_angstrom": 1.754, "share_of_its_oxygens_on_Si": 0.0, "share_of_its_oxygens_on_Hf": 0.75}}, "Si_O_Si_bridges": 45, "oxygens_on_one_Si": 6, "O_O_bonds": 0}, "structure_from_the_learned_potentials": {"cell_angstrom": [10.5, 10.5, 29.0], "elements": "O O O Si O Si O Si O O O Si Si O Si O Si O O Si O O O Si Si O O O Si Si O Si O Si O Si O Si O Si O O Si O Si O O O O Si O O O O O O O O O O Si O Si O Si O O O O O Si O Hf Hf O Hf O O O O O O Hf O Hf Hf O Hf O Hf O O O O O Hf Hf Hf O O Hf O Hf O O O O Hf Hf O O O Hf O O O Hf O O Hf O O O Hf O O O O O O Hf O Hf O O O Hf O O Hf O O Hf O O O O Ge O Ge O Ba O O Ba Ba O O Ba Ba O Ba", "tags": "111010011010001111101001000000111001010101100100101101010011110010001110222112122122121111221112111212121121212122121122212221212111212212121221111111111111111111", "positions_angstrom": [[2.557, 5.703, 9.662], [4.228, 3.876, 10.854], [4.595, 0.329, 9.611], [3.048, 6.274, 8.239], [5.644, 5.542, 9.387], [3.704, 4.766, 5.774], [3.866, 1.414, 7.284], [4.665, 10.489, 11.219], [7.441, 8.617, 15.508], [5.513, 8.206, 5.159], [9.084, 5.176, 12.454], [8.765, 9.824, 6.092], [5.03, 0.634, 8.101], [2.208, 0.648, 5.335], [1.987, 9.527, 11.568], [6.199, 9.955, 11.52], [5.626, 7.064, 8.799], [8.403, 8.341, 11.427], [8.416, 1.492, 9.628], [8.962, 6.721, 6.283], [4.476, 6.254, 11.628], [8.94, 5.704, 7.563], [10.147, 10.12, 5.248], [4.817, 6.748, 13.151], [7.987, 1.631, 8.078], [7.657, 6.452, 5.312], [0.04, 3.918, 8.72], [5.44, 9.821, 7.21], [5.764, 9.775, 5.603], [8.961, 4.293, 8.359], [4.356, 1.158, 12.256], [6.757, 8.44, 11.442], [0.511, 1.403, 8.532], [3.611, 1.467, 5.684], [2.461, 5.691, 5.171], [5.298, 5.071, 10.894], [8.666, 0.412, 7.282], [9.045, 1.637, 11.091], [1.766, 6.825, 7.418], [0.715, 10.326, 8.832], [6.324, 6.992, 7.357], [8.319, 4.397, 9.857], [2.69, 4.41, 10.629], [6.371, 1.542, 8.151], [6.106, 6.777, 5.751], [9.385, 0.189, 11.73], [8.414, 3.063, 7.429], [5.112, 5.533, 5.348], [3.587, 9.209, 11.388], [1.471, 6.856, 5.809], [6.335, 7.941, 9.942], [9.916, 9.506, 9.417], [4.819, 0.511, 5.007], [4.866, 2.667, 19.214], [8.879, 8.308, 6.688], [6.58, 4.615, 11.741], [3.632, 4.993, 7.394], [3.628, 3.132, 5.362], [3.519, 7.394, 13.852], [10.494, 2.373, 10.921], [9.678, 9.238, 11.009], [6.19, 7.662, 12.758], [1.202, 9.896, 5.754], [1.726, 8.403, 5.274], [8.166, 4.308, 11.511], [1.096, 9.805, 7.358], [4.09, 7.516, 8.438], [7.354, 10.024, 5.275], [8.187, 2.675, 11.98], [2.191, 3.044, 9.867], [0.695, 2.685, 9.471], [10.402, 6.494, 5.541], [4.178, 9.371, 23.559], [9.435, 9.366, 23.571], [5.325, 0.618, 23.993], [2.648, 9.39, 19.819], [0.968, 7.48, 16.015], [0.399, 2.366, 22.174], [4.002, 0.305, 19.185], [5.65, 5.87, 22.174], [5.321, 4.121, 23.988], [0.849, 3.948, 16.331], [4.174, 5.868, 23.558], [8.181, 2.366, 21.988], [5.872, 0.899, 18.667], [1.516, 0.618, 22.456], [7.133, 4.168, 20.312], [0.397, 7.503, 17.839], [3.152, 2.665, 15.166], [8.501, 5.849, 19.845], [0.402, 9.368, 22.176], [8.176, 5.87, 21.987], [1.749, 0.69, 20.348], [10.164, 2.337, 18.386], [2.012, 4.104, 20.218], [1.511, 7.617, 22.452], [6.098, 4.131, 18.398], [3.013, 2.21, 19.824], [6.968, 7.597, 20.33], [2.885, 0.623, 23.931], [10.293, 0.339, 17.757], [0.078, 7.612, 23.986], [2.988, 6.074, 19.895], [5.32, 7.618, 23.989], [9.55, 7.537, 20.04], [6.949, 0.621, 20.342], [8.139, 0.618, 23.949], [5.676, 7.438, 18.531], [4.175, 2.368, 23.56], [1.174, 0.915, 16.3], [2.924, 5.865, 21.969], [9.692, 4.152, 20.046], [1.512, 4.116, 22.453], [2.93, 9.379, 21.971], [4.631, 5.517, 18.88], [5.656, 9.371, 22.179], [8.635, 2.349, 19.873], [5.861, 4.113, 16.482], [2.881, 4.119, 23.927], [9.433, 2.364, 23.57], [0.396, 5.865, 22.17], [1.847, 5.937, 18.281], [8.136, 7.619, 23.944], [6.766, 4.119, 22.47], [0.078, 4.115, 23.988], [7.308, 2.397, 18.373], [2.928, 2.366, 21.97], [9.772, 5.748, 18.042], [2.882, 7.62, 23.921], [2.342, 2.788, 18.038], [8.386, 9.138, 19.825], [9.428, 0.399, 19.703], [9.43, 5.864, 23.57], [4.857, 7.615, 16.819], [8.135, 4.117, 23.944], [8.185, 9.376, 21.988], [0.562, 4.194, 18.44], [0.082, 0.615, 23.991], [1.697, 7.613, 20.364], [6.77, 0.619, 22.473], [9.42, 8.935, 17.939], [5.655, 2.368, 22.18], [6.765, 7.619, 22.471], [8.699, 0.525, 16.596], [5.315, 5.524, 14.089], [5.916, 0.536, 16.606], [6.823, 9.354, 18.319], [7.333, 9.926, 16.544], [1.478, 9.343, 18.193], [1.87, 2.515, 16.324], [1.923, 4.638, 12.0], [2.037, 2.144, 12.808], [1.79, 10.178, 13.001], [1.717, 10.329, 10.13], [5.644, 2.654, 14.3], [0.686, 6.412, 13.226], [0.592, 8.51, 11.514], [4.089, 7.912, 19.669], [2.956, 9.342, 15.431], [3.478, 5.568, 16.031], [7.145, 5.97, 18.246], [7.426, 6.213, 15.384]]}, "structure_after_r2SCAN": {"cell_angstrom": [10.5, 10.5, 29.0], "elements": "O O O Si O Si O Si O O O Si Si O Si O Si O O Si O O O Si Si O O O Si Si O Si O Si O Si O Si O Si O O Si O Si O O O O Si O O O O O O O O O O Si O Si O Si O O O O O Si O Hf Hf O Hf O O O O O O Hf O Hf Hf O Hf O Hf O O O O O Hf Hf Hf O O Hf O Hf O O O O Hf Hf O O O Hf O O O Hf O O Hf O O O Hf O O O O O O Hf O Hf O O O Hf O O Hf O O Hf O O O O Ge O Ge O Ba O O Ba Ba O O Ba Ba O Ba", "tags": "111010011010001111101001000000111001010101100100101101010011110010001110222112122122121111221112111212121121212122121122212221212111212212121221111111111111111111", "positions_angstrom": [[2.555, 5.688, 9.65], [4.282, 3.855, 10.755], [4.564, 0.346, 9.591], [3.048, 6.274, 8.239], [5.751, 5.52, 9.295], [3.704, 4.766, 5.774], [3.866, 1.414, 7.284], [4.676, 10.487, 11.178], [7.898, 8.846, 14.976], [5.513, 8.206, 5.159], [9.04, 5.211, 12.507], [8.765, 9.824, 6.092], [5.03, 0.634, 8.101], [2.208, 0.648, 5.335], [2.029, 9.492, 11.5], [6.243, 10.02, 11.427], [5.63, 7.063, 8.782], [8.429, 8.354, 11.363], [8.423, 1.499, 9.628], [8.962, 6.721, 6.283], [4.555, 6.283, 11.402], [8.94, 5.704, 7.563], [10.147, 10.12, 5.248], [4.844, 6.776, 12.923], [7.987, 1.631, 8.078], [7.657, 6.452, 5.312], [0.04, 3.918, 8.72], [5.44, 9.821, 7.21], [5.764, 9.775, 5.603], [8.961, 4.293, 8.359], [4.343, 1.126, 12.231], [6.798, 8.508, 11.34], [0.526, 1.411, 8.502], [3.611, 1.467, 5.684], [2.461, 5.691, 5.171], [5.362, 5.03, 10.777], [8.666, 0.412, 7.282], [9.087, 1.629, 11.074], [1.766, 6.825, 7.418], [0.726, 10.341, 8.817], [6.324, 6.992, 7.357], [8.373, 4.417, 9.87], [2.736, 4.385, 10.597], [6.371, 1.542, 8.151], [6.106, 6.777, 5.751], [9.428, 0.186, 11.722], [8.414, 3.063, 7.429], [5.112, 5.533, 5.348], [3.633, 9.176, 11.318], [1.471, 6.856, 5.809], [6.361, 7.99, 9.864], [9.928, 9.531, 9.401], [4.819, 0.511, 5.007], [5.298, 2.874, 18.781], [8.879, 8.308, 6.688], [6.604, 4.542, 11.662], [3.632, 4.993, 7.394], [3.628, 3.132, 5.362], [3.531, 7.375, 13.614], [10.528, 2.365, 10.887], [9.724, 9.237, 10.989], [6.194, 7.731, 12.632], [1.202, 9.896, 5.754], [1.726, 8.403, 5.274], [8.212, 4.315, 11.505], [1.096, 9.805, 7.358], [4.09, 7.516, 8.438], [7.354, 10.024, 5.275], [8.259, 2.682, 11.98], [2.223, 3.034, 9.822], [0.724, 2.689, 9.439], [10.402, 6.494, 5.541], [4.639, 9.593, 23.107], [9.896, 9.588, 23.119], [5.785, 0.84, 23.541], [3.086, 9.632, 19.36], [1.29, 7.653, 15.704], [0.859, 2.588, 21.723], [4.423, 0.534, 18.697], [6.111, 6.092, 21.722], [5.782, 4.343, 23.536], [1.211, 4.188, 15.924], [4.635, 6.09, 23.107], [8.641, 2.588, 21.536], [6.302, 1.114, 18.181], [1.976, 0.84, 22.005], [7.561, 4.387, 19.873], [0.778, 7.724, 17.54], [3.504, 2.892, 14.829], [8.905, 6.073, 19.399], [0.862, 9.59, 21.724], [8.637, 6.092, 21.536], [2.194, 0.917, 19.906], [10.561, 2.56, 17.936], [2.443, 4.32, 19.801], [1.971, 7.839, 22.001], [6.515, 4.343, 17.967], [3.46, 2.433, 19.394], [7.394, 7.811, 19.873], [3.345, 0.845, 23.48], [10.682, 0.554, 17.315], [0.538, 7.835, 23.534], [3.423, 6.305, 19.46], [5.781, 7.841, 23.538], [9.967, 7.768, 19.594], [7.374, 0.804, 19.869], [8.6, 0.841, 23.498], [6.107, 7.644, 18.055], [4.636, 2.59, 23.109], [1.51, 1.161, 15.832], [3.384, 6.087, 21.518], [10.108, 4.363, 19.643], [1.973, 4.338, 22.002], [3.39, 9.601, 21.52], [5.045, 5.729, 18.445], [6.116, 9.593, 21.728], [9.054, 2.566, 19.421], [6.216, 4.266, 16.084], [3.342, 4.342, 23.476], [9.893, 2.586, 23.119], [0.856, 6.087, 21.719], [2.235, 6.144, 17.9], [8.596, 7.841, 23.493], [7.227, 4.341, 22.018], [0.538, 4.337, 23.537], [7.732, 2.614, 17.926], [3.389, 2.588, 21.518], [10.17, 5.96, 17.664], [3.342, 7.842, 23.47], [2.731, 3.033, 17.638], [8.783, 9.378, 19.37], [9.858, 0.623, 19.269], [9.891, 6.086, 23.118], [5.328, 7.755, 16.327], [8.595, 4.34, 23.492], [8.645, 9.598, 21.537], [0.954, 4.416, 18.058], [0.543, 0.837, 23.54], [2.123, 7.856, 19.902], [7.231, 0.842, 22.022], [9.812, 9.168, 17.522], [6.116, 2.59, 21.729], [7.226, 7.841, 22.019], [9.088, 0.742, 16.17], [5.401, 5.561, 13.807], [6.322, 0.733, 16.138], [7.23, 9.554, 17.837], [7.741, 10.119, 16.049], [1.889, 9.586, 17.748], [2.22, 2.745, 15.958], [2.013, 4.597, 11.991], [1.998, 2.105, 12.789], [1.846, 10.131, 12.934], [1.748, 10.327, 10.093], [5.904, 2.721, 13.942], [0.862, 6.426, 13.295], [0.634, 8.485, 11.455], [4.5, 8.139, 19.166], [3.26, 9.446, 15.109], [3.808, 5.627, 15.773], [7.56, 6.172, 17.787], [7.591, 6.384, 14.837]]}, "run_times": ["melt and quench of 2 cells with the learned potential PET-MAD, 64 runs (162 atoms): 2,371 to 5,927 s each on 4 vCPUs (AMD EPYC, Intel Xeon).", "r²SCAN relaxation, 126 runs (162 atoms): 121 to 983 s each on 16 vCPUs (AMD EPYC, Intel Xeon).", "HSE06 single point, 4 runs (162 atoms): 377 to 1,024 s each on 16 vCPUs (AMD EPYC, Intel Xeon).", "r²SCAN relaxation (162 atoms): 635 s on 16 vCPUs (AMD EPYC)."]}